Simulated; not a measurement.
{"formula": "CuAlSe2", "space_group": "I-42d", "property": "the band gap in LAK, TASK, mTASK or HLE17, semilocal stand-ins for a hybrid", "method": {"name": "a meta-GGA made for gaps, starting from the crystal as relaxed in r²SCAN", "program": "VASP 6.6.1", "settings": {"functional": "HLE17"}, "run_in": "HLE17", "in_general": "Each meta-GGA is self-consistent on the ground state's structure and magnetic order, without spin–orbit coupling. In our tests against measured gaps, mean errors for s–p semiconductors and wide-gap insulators were: TASK +0.1 and −0.5 eV, mTASK +0.4 and +0.5, LAK −0.2 and −2.4, HLE17 −0.3 and −1.7, and r²SCAN −0.6 and −2.5. All were low for oxides with empty d shells, and TASK averaged −0.7 in oxides and fluorides. VASP gives the levels, and our own scripts find the band edges. Any check in GPAW calls Libxc through a wrapper of our own for LAK and HLE17, and makes some of its PAW files afresh.", "caveats": ["HLE17's authors scaled its exchange and correlation empirically, partly to match semiconductors' measured band gaps, and this crystal may have been among those used."]}, "values": {"band_gap_in_HLE17_in_eV": 1.77, "excess_of_the_least_direct_gap_over_the_band_gap_in_HLE17_in_eV": 0}, "structure": {"cell": {"a": 5.595, "c": 11.049}, "sites": [["Cu", "4a", 0, 0, 0], ["Al", "4b", 0, 0, 0.5], ["Se", "8d", 0.2526, 0.25, 0.125]], "relaxed_in": "r²SCAN", "starting_structure": "a measured one from the Crystallography Open Database"}, "notes_on_the_results": {"notes": ["Band gap in HLE17, by VASP, on the structure that r²SCAN gave: 1.77 eV, direct, at Γ.", "Band gap in r²SCAN itself, by our DFT code in the ground state: 1.50 eV, direct, at Γ."]}, "run_times": {"this_calculation": ["VASP, HLE17 ground state and band-edge search (8 atoms, 75 k-points): 1.7 min on 16 vCPUs (AMD EPYC)."]}}